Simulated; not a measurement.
{"material": "amorphous Ta₅₈Bi₂₅Zn₉Ti₈ oxide", "nominal_atomic_percent": {"Bi": 8.13, "O": 67.48, "Ta": 18.86, "Ti": 2.6, "Zn": 2.93}, "how_its_cells_were_made": "The learned potential PET-MAD-S 1.6 cooled 6 melts of about 100 atoms (starting temperature 4100 to 4500 K) at 91 to 99 K/ps, with its pressure corrected to DFT's, to 45% of their starting temperature, and then to 300 K in a few ps. VASP, in r²SCAN+rVV10 without spin, then relaxed each glass's atoms and volume at 0 K. Springs kept the hot anions from pairing. So fast a quench leaves more disorder than a real glass has, and the composition may really crystallise or unmix.", "cells": 6, "density": {"method": "The volume that VASP's r²SCAN+rVV10 gave after the learned potential's quench.", "known_error": "It was 4% from the measured density (root mean square) in 45 oxide glasses and dense films.", "g_per_cm3": 7.59}, "thermal_conductivity": {"method": "Calculated by the harmonic theory of Allen and Feldman, in r²SCAN+rVV10 without spin, by our plane-wave PAW DFT code. That relaxed each cell's atoms again at its volume, to 0.003 eV/Å, and found its force constants by perturbation theory, at 500 eV and Γ. They were interpolated to 4×4×4 wavevectors, with the long-ranged forces of the Born charges. A mode's diffusivity sums its couplings to the others by the heat flux, and we gave that sum's delta function a Gaussian's standard deviation of 0.98 to 1 meV, which is four spacings of the lower half of the modes. The modes have Bose–Einstein statistics, and the structure is frozen at every temperature. Anharmonicity, the long free paths of sound waves, any electrons' heat and a film's interfaces are left out.", "known_error": "It usually reads low, and it failed its check on films. For about 55 bulk oxide glasses at room temperature, it gave a median 0.8 of the measured value, and 0.65 to 1.1 for eight in ten. About a quarter of those were measured as diffusivities, which we multiplied by our own heat capacities. For 19 oxide and nitride films the median was 0.8 too, but that range was 0.5 to 1.6, and it predicted the changes between one laboratory's films no better than assuming none. In–Zn and In–Ga–Zn oxides read 0.45 to 0.75, and no oxide of Hf or Zr could be checked. Other temperatures are nearly unchecked, and the cold values can be much lower still, as Si₃N₄'s was at 100 K.", "numerical_tests": "In tests on three to fourteen oxide cells each, other k-points, a higher cutoff or HSE06 moved the value at 300 K by under 2%. Twice the atoms moved Al₂O₃'s by 2%, and SiO₂'s by −1 ± 8%. VASP's force constants, with our own sum, agreed within 3% in two cells.", "cautions": ["Some of these results are doubtful; see the notes after them."], "at_300_k_w_per_m_k": 0.61, "its_standard_error_over_the_cells": 0.02, "by_cell_at_300_k_w_per_m_k": {"1": 0.622, "2": 0.615, "3": 0.681, "4": 0.585, "5": 0.63, "6": 0.53}, "thermal_diffusivity_at_300_k_mm2_per_s": 0.275, "by_temperature_w_per_m_k": {"100 K": 0.314, "150 K": 0.424, "200 K": 0.506, "250 K": 0.566, "300 K": 0.61, "400 K": 0.668, "500 K": 0.701, "600 K": 0.721}, "notes_on_the_results": {"cautions": ["In cells 2 and 4, some interpolated modes away from Γ are imaginary, and are left out."]}}, "minimum_thermal_conductivity": {"method": "Cahill and Pohl's formula, for comparison, with the speeds of sound from Voigt's averages of VASP's r²SCAN+rVV10 elastic constants. For those a learned potential proposed how the ions follow a strain.", "known_error": "For about 75 oxides and nitrides, the value at 300 K was a median 1.0 times the measured one, and 0.7 to 1.6 for eight in ten. Such cells' Young's moduli average about a fifth under the measured ones, so the speeds are probably a tenth low.", "longitudinal_and_transverse_speeds_km_per_s": [3.46, 1.88], "at_300_k_w_per_m_k": 0.65, "at_high_temperature_w_per_m_k": 0.68}, "thermodynamics": {"method": "Our harmonic sums over the same r²SCAN+rVV10 modes of our DFT code, at constant volume.", "known_error": "They weren't checked against measurements. They leave out anharmonicity, expansion, the glass transition and the configurational entropy.", "heat_capacity_j_per_g_k": {"100 K": 0.136, "150 K": 0.192, "200 K": 0.235, "250 K": 0.268, "300 K": 0.292, "400 K": 0.323, "500 K": 0.341, "600 K": 0.353}, "vibrational_entropy_at_300_k_j_per_k_and_mole_of_atoms": 22.4, "zero_point_energy_mev_per_atom": 66.4}, "vibrations": {"method": "Our sums over the same harmonic r²SCAN+rVV10 modes and Allen–Feldman diffusivities of our DFT code, with the cells pooled. A participation ratio is 1 where all atoms share a mode's energy equally.", "known_error": "They weren't checked against measurements. In four cells of various glasses, VASP's wavenumbers agreed within about 5 cm⁻¹ (root mean square). So small a cell describes the lowest band poorly, and overstates a localised mode's participation ratio.", "columns": ["per cent of the modes", "their mean diffusivity in mm²/s", "per cent of the conductivity at 300 K", "their mean participation ratio at Γ", "per cent of the infrared intensity at Γ, by the Born charges of every cell"], "by_wavenumber_per_cm": {"0 to 50": [4.0, 0.505, 9.6, 0.2, 0.2], "50 to 100": [10.4, 0.324, 15.9, 0.22, 1.2], "100 to 150": [9.7, 0.27, 12.1, 0.31, 2.4], "150 to 200": [8.9, 0.244, 9.7, 0.36, 3.3], "200 to 250": [8.2, 0.261, 9.2, 0.36, 5.9], "250 to 300": [7.5, 0.27, 8.4, 0.36, 8.7], "300 to 350": [7.0, 0.283, 7.8, 0.34, 7.4], "350 to 400": [6.3, 0.244, 5.7, 0.31, 7.1], "400 to 450": [6.2, 0.222, 4.7, 0.26, 7.8], "450 to 500": [5.1, 0.208, 3.3, 0.2, 7.2], "500 to 550": [4.1, 0.221, 2.6, 0.18, 8.3], "550 to 600": [3.8, 0.245, 2.4, 0.18, 8.7], "600 to 650": [4.2, 0.249, 2.5, 0.2, 11.5], "650 to 700": [4.1, 0.251, 2.2, 0.22, 7.7], "700 to 750": [2.2, 0.311, 1.3, 0.19, 4.4], "750 to 800": [2.0, 0.329, 1.1, 0.19, 2.7], "800 to 850": [2.1, 0.246, 0.8, 0.16, 2.4], "850 to 900": [2.2, 0.182, 0.5, 0.14, 1.7], "900 to 950": [1.4, 0.092, 0.1, 0.08, 1.2], "950 to 1000": [0.6, 0.018, 0.0, 0.05, 0.3]}}, "dielectric_response": {"method": "Perturbation theory in r²SCAN+rVV10 by our DFT code, on a shifted 2×2×2 mesh, with the ions' part from the harmonic modes at Γ. One soft mode can dominate that part in a cell, so these are medians over every cell.", "known_error": "These weren't themselves checked against measurements. In 356 oxide cells both constants were a median 2% above those of a method in VASP, whose static constant erred by about 25% against measured oxides. That one was 1.6 to 1.8 times too high for five of nine films with much La or Zr, and only 0.4 to 0.6 of the four highest measured constants, those of Nb₂O₅, SrTa₂O₆, LaLuO₃ and a bismuth borate.", "electronic_dielectric_constant": 4.6, "static_dielectric_constant": 21.5, "mean_born_charges_e": {"Bi": 4.38, "O": -2.5, "Ta": 6.01, "Ti": 4.97, "Zn": 2.38}}, "run_times": ["r²SCAN+rVV10 relaxation, perturbation theory with a field and Allen–Feldman sums in our DFT code, 6 runs (98 to 102 atoms): 587 to 767 s each on 16 vCPUs (AMD EPYC)."]}